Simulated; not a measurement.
{"formula": "Ir", "space_group": "Fm-3m", "property": "dilute substitutional solute", "of": {"solute": "Pt"}, "method": {"name": "r²SCAN supercell, relaxed in a fixed cell and corrected for its strain", "program": "dft", "known_error": "In pure non-magnetic metals, plain r²SCAN missed 22 measured heats of solution by 0.13 eV on average and up to 0.5, 32 changes of volume by 0.6 Å³ and up to 3.8, with transition metals' the worst, and 18 bindings with a vacancy by 0.07 eV and up to 0.2, and all three heats at saturation were 0.3 to 0.7 eV too high."}, "notes": ["One atom of Pt took the place of one of Ir in a supercell of 48 atoms that repeats every 9.4 Å, and the atoms were relaxed in the fixed cell.", "No site between the atoms was calculated. Each relaxation kept its starting symmetry, so a lower form with less would have been missed. Zero-point motion and the entropy of vibrations are left out.", "The values leave out spin–orbit coupling."], "caution": "The crystal's structure or ground state is in some doubt; see the notes after the results.", "structure": {"cell": {"a": 3.844}, "sites": [["Ir", "4a", 0, 0, 0]], "relaxed_in": "r²SCAN", "starting_structure": "a measured one from the Crystallography Open Database"}, "values": {"replaces": "Ir", "heat_of_solution_from_its_element_eV": 0.26, "heat_of_solution_at_saturation_eV": 0.26, "change_of_volume_Å3_per_solute_atom": 1.0, "strongest_binding_with_a_neighbouring_vacancy_eV": 0.14}, "ground_state": {"method": "r²SCAN", "program": "dft", "energy_above_hull_meV_per_atom": 0, "magnetic_order": "none"}, "notes_on_the_results": {"notes": ["Its heat of solution is 0.26 eV, counted from fcc Pt (space group Fm-3m). None of the compounds of Pt that were calculated would form first, so the heat at saturation is the same. The higher that is, the less dissolves.", "Relaxing moves the nearest atoms: 12 Ir by 0.02 Å outwards on average. By the cell's stress and the host's bulk modulus, each atom of Pt would swell the crystal by 1.0 Å³, or 7% of a mean atom's volume. The Pt has next to no moment.", "Its binding energy with a vacancy of Ir at 2.72 Å is 0.14 eV, so they attract. There the Pt moves 0.07 Å towards the empty site. That is counted from the solute and the vacancy in cells of their own, with every cell corrected for its strain.", "The remaining notes are on the crystal's structure and ground state.", "Learned potentials relaxed some other structures of this formula and put them higher, and DFT didn't calculate them, so one may still be lower."]}, "run_times": {"this_property": ["Choice of a supercell: 4 s on 16 vCPUs (AMD EPYC).", "r²SCAN single point, 3 runs (1 atom, 10,368 k-points): 27 to 28 s each on 4 vCPUs (AMD EPYC), summing to 82 s.", "r²SCAN single point, 7 runs: from 52 s (47 atoms, 3×3×3 k-mesh, spin-polarised) to 5.5 min (47 atoms, 6×6×6 k-mesh) on 16 vCPUs (AMD EPYC), summing to 17 min.", "r²SCAN relaxation in a fixed cell, 6 runs (3×3×3 k-mesh): from 30 s to 65 s (both of those: 47 atoms, 5 steps) on 16 vCPUs (AMD EPYC), summing to 4.3 min.", "Together these used 5.7 vCPU-hours.", "Its runs, timed or not, include those on the perfect crystal, but not any shared ones behind its elements' energies and its competing phases."]}}